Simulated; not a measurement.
{"formula": "BeS", "space_group": "F-43m", "property": "point defect", "of": {"defect": "Li on Be's site"}, "method": {"name": "DD-RSH-CAM supercell at one k-point, with the atoms held where r²SCAN left them after a search in PBEsol, and corrected for its size", "program": "VASP 6.6.1, with our DFT code for the band gap and the permittivities, and pydefect 0.10.1 for the correction", "known_error": "Four deep acceptors' levels were 0.4 to 1.2 eV deeper than measured."}, "notes": ["Only the nearest neighbours are listed, so longer bonds may be left out.", "The remaining notes are on the crystal's structure and ground state.", "The gap in r²SCAN is typically 20 to 30% too narrow, by our tests."], "caution": "Some of these results are doubtful; see the notes after them.", "values": {"host_band_gap_eV": 4.7, "stable_charges": [1, 0, -1], "further_charges_may_be_stable": true, "transition_levels": [{"charges": "+1/0", "above_valence_band_eV": 0.3, "below_conduction_band_eV": 4.4}, {"charges": "0/-1", "above_valence_band_eV": 0.88, "below_conduction_band_eV": 3.82}]}, "structure": {"cell": {"a": 4.869}, "sites": [["Be", "4a", 0, 0, 0], ["S", "4c", 0.25, 0.25, 0.25]], "relaxed_in": "r²SCAN", "starting_structure": "a measured one from the Crystallography Open Database"}, "ground_state": {"method": "r²SCAN", "program": "our DFT code", "energy_above_hull_meV_per_atom": 0, "magnetic_order": "none"}, "notes_on_the_results": {"notes": ["Charges from +3 to −1 were calculated, in a supercell of 54 atoms whose images lie 10.3 Å apart. There, at one mean-value k-point, away from Γ, VASP relaxed 14 defect structures with PBEsol, and then, with r²SCAN, the best at each charge that the defect held. A relaxation stops, often at its first step in the second functional, once it is predicted to gain under 4 meV more in the first or 8 meV in the second, and that gain is counted. One that runs out of steps may have up to 50 meV left. The size correction (after Kumagai and Oba) uses a static permittivity of 7.1.", "VASP then ran DD-RSH-CAM on three of the defect's structures and on the perfect cell, with the atoms held. Those are the states that were stable in r²SCAN or might become so, and the hybrid hasn't tested any other charge. The valence-band top is the perfect cell's highest level, moved by r²SCAN's step from its k-point to the true top, and the gap of 4.7 eV is DD-RSH-CAM's by our DFT code. DD-RSH-CAM's share of exact exchange falls from 100% at short range to 20% at long range, which is the inverse of the crystal's electronic permittivity, and is half way between at 0.4 Å.", "As the Fermi level rises through the gap, the defect's charge goes from +1 to 0, then −1. (+1/0) lies 0.30 eV above the valence-band top and 4.40 eV below the conduction-band bottom. (0/−1) lies 0.88 eV above the valence-band top and 3.82 eV below the conduction-band bottom.", "Counting from the valence-band top, the study from r²SCAN's energies, in HSE06's gap of 4.1 eV, has (0/−1) at 0.94 eV. That puts (0/−1) 3.15 eV below HSE06's conduction-band bottom. That study's energy at a charge of 0 isn't plain r²SCAN's, whose self-interaction tends to spread a carrier. The trapped hole's energy is taken from its orbital, as calculated in the same structure without that carrier.", "At a charge of −1, it has 4 S at 2.23 Å, where Be had 4 S at 2.11 Å. At a charge of 0, with one unpaired electron and 41% of the atoms' spin on one S, it has 4 S at 2.21 to 2.50 Å, where Be had 4 S at 2.11 Å. At a charge of +1, it has 4 S at 2.14 to 2.27 Å, where Be had 4 S at 2.11 Å, and lies 0.5 Å off the site.", "With self-interaction taken out, the study in r²SCAN traps a hole 0.94 eV from the valence-band top, at a charge of 0. Methods can differ by half an eV or more on such a carrier, even on one structure.", "No starting structure put a second hole into the first one's distortion, so a state with two may lie lower than any here, which would deepen its level or add one."]}, "run_times": {"this_property": ["Our DFT code, r²SCAN DFPT permittivity and Born charges with their ground state (2 atoms, 7×7×7 k-mesh, 8×8×8 k-mesh for the field's response in a reduced basis): 6 s on 4 vCPUs (AMD EPYC).", "Our DFT code, RPA@r²SCAN dielectric matrix at one q-point with its ground state (2 atoms, 16 k-points, 259 empty bands, 150 eV screening cutoff): 2 s on 4 vCPUs (Intel Xeon).", "Our DFT code, DD-RSH-CAM single point (2 atoms, 6×6×6 k-mesh): 4 s on 16 vCPUs (Intel Xeon).", "Our DFT code, DD-RSH-CAM's screened stand-in single point with band energies (2 atoms, 6×6×6 k-mesh, bands at 2 k-points): 8 s on 16 vCPUs (AMD EPYC).", "Our DFT code, r²SCAN single point (2 atoms, 7×7×7 k-mesh): 1 s on 4 vCPUs (Intel Xeon).", "Our DFT code, HSE06 single point with band energies (2 atoms, 6×6×6 k-mesh, bands at 2 k-points): 3 s on 16 vCPUs (AMD EPYC).", "Our DFT code, r²SCAN single point with band energies (2 atoms, 9×9×9 k-mesh, bands at 4 k-points): 2 s on 4 vCPUs (AMD EPYC).", "Our DFT code, r²SCAN DFPT Γ-point phonons, permittivity and Born charges with their ground state (2 atoms, 7×7×7 k-mesh, 8×8×8 k-mesh for the field's response in a reduced basis): 19 s on 4 vCPUs (AMD EPYC).", "pydefect, finite-size charge corrections, 21 runs: 2 to 3 s each on 4 vCPUs, summing to 49 s.", "Its runs, timed or not, include those on the perfect crystal, and the semilocal search for the defect's structures."]}}